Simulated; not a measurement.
{"material": "amorphous SiO₂/largely crystalline HfO₂ with an oxide layer of 75% Po and 25% Lu", "family": "dipole layers between amorphous silica and largely crystalline hafnia", "design": {"dopant": "Lu", "codopant": "Po", "share": 75}, "added_cations_1e14_per_cm2": {"Lu": 1.81, "Po": 5.44}, "method": "Learned potentials made this structure. NEP89 quenched the two films, and PET-MAD relaxed them, and then, with every mass set to 25 u, melted the middle of the stack at 5000 K, held it at 3200 K for 4.5 ps, cooled it to 1400 K in 9 ps and then to 100 K, and relaxed it. r²SCAN at 500 eV (PAW, Γ point, dipole correction) then relaxed it for up to 12 steps, towards 0.12 eV/Å. Atoms tagged 0 stayed where the potentials put them, and those tagged 2 moved as one body. The undoped stacks' and crystalline oxides' values were calculated beforehand in the DFT code, with the same PAW files. A threshold shift is the vacuum step of a blank, which is the same stack with a layer of HfO₂, less this stack's.", "check_against_measurements": "This method missed its check: for six elements, differences between mean shifts were 0.32 V off, where 0.25 was allowed and predicting no change gives 0.44. That supports a large change's direction, and not its size. The other quantities are unchecked. No measured shift was compared for Lu. No measured shift was compared for Po.", "limits": "There is no silicon channel, gate metal or fixed charge, and the layer was put at the interface by hand. The potentials have no explicit long-range electrostatics. PET-MAD's energies favour large dipoles more than r²SCAN's do, so it probably exaggerates differences between layers. The slab's free faces can set its gap. The melt's height is fixed by an assumed volume for each oxide, which the added thickness mostly repeats.", "note": "This is one small glass. Its step scatters from glass to glass by 0.6 to 1.2 V, depending on the layer, so only the mean of many is a prediction. A state's shares are as the DFT code divides it among the atoms, and another division would give other shares.", "zero_of_the_shifts": "The blank only adds HfO₂ to HfO₂, which should shift nothing, yet its vacuum step lies 0.26 ± 0.05 V from that of the stack with no layer, for an unknown cause. So the zero of these shifts is unsure by about that much, and those from the blank were mostly more negative than the measured ones.", "threshold_shift_of_all_cells_V": {"mean": -0.796, "standard_error": 0.071, "cells": 125, "mean_from_the_stack_with_no_layer": -0.527}, "r2SCAN": {"vacuum_step_hafnia_less_silica_eV": -1.08, "slab_gap_eV": 3.427, "highest_filled_state_shares": {"O": 0.95, "Si": 0.0, "Hf": 0.05, "Lu": 0.0, "Po": 0.0}, "lowest_empty_state_shares": {"O": 0.47, "Si": 0.02, "Hf": 0.04, "Lu": 0.01, "Po": 0.46}, "threshold_shift_V": -0.538, "largest_force_left_eV_per_angstrom": 0.332, "dopants": {"Lu": {"effective_coordination_number": 5.58, "oxygen_bond_angstrom": 2.217, "share_of_its_oxygens_on_Si": 0.42, "share_of_its_oxygens_on_Hf": 0.5}, "Po": {"effective_coordination_number": 3.55, "oxygen_bond_angstrom": 2.074, "share_of_its_oxygens_on_Si": 0.33, "share_of_its_oxygens_on_Hf": 0.52}}, "Si_O_Si_bridges": 42, "oxygens_on_one_Si": 12, "O_O_bonds": 0}, "structure_from_the_learned_potentials": {"cell_angstrom": [10.5, 10.5, 29.0], "elements": "O O O O Si O Si O O O O O Si O O Si Si Si O Si Si O O O Si O Si O O Si O O O Si O O O O O Si Si O O Si O O O O O Si Si O O O O O O Si Si O Si O O O Si Si O O Si O O Si O O Hf Hf O O O O O O O O O Hf Hf O Hf O Hf Hf Hf Hf O O Hf O Hf O O O O O O O O Hf Hf O Hf Hf Hf O O O Hf O O O O O O Hf O Hf O O O O O O Hf Hf O O O Hf O O O O Hf Hf Lu O O O Po O O O O O O Po O O Lu O O Po Po O Po Po O", "tags": "10110000110111101011100100001110110111110001000101110100000011100101001011211212112221121211122221221211121222221122222121121111121221211112221211111111111111111111111", "positions_angstrom": [[3.308, 8.225, 10.041], [8.443, 6.073, 7.589], [9.147, 8.803, 13.292], [5.488, 9.876, 11.934], [9.724, 2.888, 8.07], [2.887, 0.908, 7.775], [4.263, 3.494, 6.742], [10.034, 6.24, 5.579], [0.887, 9.294, 9.781], [9.34, 0.518, 11.417], [4.219, 4.968, 6.076], [10.027, 6.53, 10.043], [3.529, 1.777, 9.007], [4.586, 5.926, 10.361], [0.845, 5.161, 12.166], [7.697, 0.242, 5.6], [2.426, 1.427, 11.673], [8.454, 5.959, 5.956], [6.934, 1.412, 10.873], [0.851, 6.21, 10.973], [5.183, 5.804, 11.857], [3.634, 6.554, 7.937], [2.22, 6.694, 5.773], [1.092, 1.935, 12.442], [1.938, 1.7, 6.688], [7.77, 4.581, 5.365], [6.352, 8.117, 5.859], [4.83, 7.526, 5.715], [7.855, 5.196, 10.015], [5.894, 0.212, 10.553], [8.631, 3.188, 11.597], [3.028, 2.708, 5.986], [8.917, 8.818, 8.767], [9.081, 5.628, 9.039], [8.655, 2.882, 6.883], [9.099, 1.974, 9.278], [5.924, 7.228, 12.187], [4.072, 5.504, 13.026], [2.429, 2.027, 10.171], [8.517, 1.755, 10.775], [7.491, 9.409, 8.243], [9.236, 10.458, 5.156], [0.541, 7.594, 7.674], [2.044, 8.889, 10.819], [6.641, 9.567, 5.127], [3.904, 3.24, 8.335], [10.012, 4.357, 8.705], [6.646, 9.689, 9.577], [6.643, 8.289, 7.442], [3.411, 6.653, 9.521], [7.849, 4.675, 11.56], [3.699, 8.329, 13.197], [7.672, 0.173, 7.234], [1.999, 2.351, 17.11], [0.144, 10.117, 7.441], [0.609, 8.67, 5.272], [5.844, 3.1, 6.571], [0.024, 8.908, 8.522], [0.727, 7.261, 6.073], [7.322, 1.73, 5.048], [2.361, 3.175, 15.77], [2.323, 10.252, 11.64], [2.027, 5.918, 9.89], [1.306, 0.767, 5.516], [0.179, 10.134, 5.811], [5.32, 8.548, 12.925], [0.671, 2.4, 7.489], [1.071, 3.98, 15.15], [3.73, 6.478, 6.34], [7.495, 7.1, 5.313], [4.691, 0.883, 9.7], [7.357, 3.101, 5.954], [10.328, 6.621, 15.098], [2.371, 10.403, 18.642], [7.298, 7.254, 23.524], [1.212, 3.886, 19.708], [9.981, 3.852, 18.274], [8.445, 2.004, 23.952], [3.535, 4.266, 15.968], [8.772, 3.755, 22.139], [3.046, 6.97, 15.806], [2.148, 5.458, 20.406], [3.195, 5.5, 23.95], [0.798, 3.751, 21.946], [0.758, 9.003, 23.905], [0.78, 0.41, 19.82], [5.819, 8.623, 16.482], [8.447, 9.002, 23.952], [5.515, 3.794, 19.647], [6.046, 3.756, 21.94], [3.574, 5.482, 17.561], [3.318, 1.737, 18.463], [1.096, 6.985, 19.787], [7.298, 3.754, 23.526], [3.201, 9.007, 23.948], [6.005, 9.005, 23.893], [4.637, 9.006, 22.419], [10.099, 2.118, 20.312], [9.889, 9.004, 22.43], [3.2, 2.004, 23.948], [5.141, 1.193, 18.013], [3.517, 3.754, 22.131], [2.045, 2.041, 20.024], [4.971, 5.635, 20.199], [4.841, 9.064, 20.33], [3.521, 7.254, 22.139], [8.254, 5.466, 17.043], [4.637, 2.006, 22.419], [7.3, 0.253, 23.525], [0.756, 2.005, 23.907], [9.888, 2.005, 22.431], [2.05, 3.752, 23.529], [10.336, 5.101, 16.526], [10.142, 6.83, 18.15], [8.77, 7.257, 22.134], [6.0, 5.505, 23.896], [2.05, 7.254, 23.53], [6.047, 7.252, 21.938], [0.799, 7.257, 21.945], [5.644, 4.478, 17.726], [3.52, 0.257, 22.132], [9.98, 0.54, 18.261], [9.373, 1.684, 14.045], [2.055, 0.254, 23.531], [2.651, 7.376, 18.571], [8.563, 5.436, 19.038], [6.416, 9.213, 18.294], [7.717, 2.43, 16.988], [4.793, 1.969, 20.315], [0.753, 5.508, 23.897], [4.234, 9.705, 16.224], [8.443, 5.507, 23.949], [4.634, 5.504, 22.421], [5.697, 7.443, 19.559], [6.004, 2.007, 23.893], [7.589, 7.052, 19.527], [5.834, 2.511, 14.574], [8.766, 2.141, 18.684], [7.551, 3.772, 19.507], [8.773, 0.254, 22.14], [0.799, 0.253, 21.95], [6.048, 0.253, 21.939], [5.872, 0.252, 19.626], [9.884, 5.507, 22.425], [10.172, 3.707, 13.392], [8.704, 5.424, 12.681], [1.338, 7.676, 11.7], [0.14, 8.924, 20.066], [9.352, 8.849, 17.808], [5.101, 7.085, 17.557], [6.069, 8.69, 14.348], [10.124, 5.461, 20.318], [2.796, 1.964, 14.766], [3.862, 1.775, 12.338], [8.009, 8.381, 16.15], [2.583, 6.674, 13.856], [0.424, 9.038, 16.611], [7.632, 0.941, 19.714], [2.48, 8.865, 17.104], [3.503, 3.802, 18.835], [6.27, 4.613, 11.934], [10.304, 0.217, 13.195], [4.549, 1.103, 14.203], [1.55, 5.09, 17.74], [8.536, 7.249, 14.347], [7.016, 3.98, 16.0], [9.037, 4.129, 15.167]]}, "structure_after_r2SCAN": {"cell_angstrom": [10.5, 10.5, 29.0], "elements": "O O O O Si O Si O O O O O Si O O Si Si Si O Si Si O O O Si O Si O O Si O O O Si O O O O O Si Si O O Si O O O O O Si Si O O O O O O Si Si O Si O O O Si Si O O Si O O Si O O Hf Hf O O O O O O O O O Hf Hf O Hf O Hf Hf Hf Hf O O Hf O Hf O O O O O O O O Hf Hf O Hf Hf Hf O O O Hf O O O O O O Hf O Hf O O O O O O Hf Hf O O O Hf O O O O Hf Hf Lu O O O Po O O O O O O Po O O Lu O O Po Po O Po Po O", "tags": "10110000110111101011100100001110110111110001000101110100000011100101001011211212112221121211122221221211121222221122222121121111121221211112221211111111111111111111111", "positions_angstrom": [[3.283, 8.292, 10.028], [8.443, 6.073, 7.589], [8.884, 9.231, 13.131], [5.443, 9.979, 11.874], [9.724, 2.888, 8.07], [2.887, 0.908, 7.775], [4.263, 3.494, 6.742], [10.034, 6.24, 5.579], [0.872, 9.319, 9.781], [9.458, 0.709, 11.443], [4.219, 4.968, 6.076], [10.021, 6.588, 9.995], [3.507, 1.794, 9.0], [4.594, 6.014, 10.313], [0.765, 5.2, 12.081], [7.697, 0.242, 5.6], [2.407, 1.493, 11.66], [8.454, 5.959, 5.956], [6.96, 1.441, 10.885], [0.833, 6.282, 10.941], [5.164, 5.899, 11.813], [3.634, 6.554, 7.937], [2.22, 6.694, 5.773], [1.148, 2.024, 12.526], [1.938, 1.7, 6.688], [7.77, 4.581, 5.365], [6.352, 8.117, 5.859], [4.83, 7.526, 5.715], [7.84, 5.263, 9.976], [5.902, 0.273, 10.515], [8.588, 3.289, 11.557], [3.028, 2.708, 5.986], [8.914, 8.822, 8.766], [9.091, 5.644, 9.022], [8.655, 2.882, 6.883], [9.078, 1.993, 9.264], [5.919, 7.323, 12.143], [4.055, 5.624, 12.964], [2.38, 2.037, 10.136], [8.527, 1.833, 10.772], [7.491, 9.409, 8.243], [9.236, 10.458, 5.156], [0.541, 7.594, 7.674], [2.025, 8.942, 10.837], [6.641, 9.567, 5.127], [3.904, 3.24, 8.335], [10.012, 4.357, 8.705], [6.644, 9.726, 9.563], [6.643, 8.289, 7.442], [3.397, 6.723, 9.506], [7.793, 4.772, 11.521], [3.653, 8.393, 13.049], [7.672, 0.173, 7.234], [1.991, 3.168, 16.882], [0.144, 10.117, 7.441], [0.609, 8.67, 5.272], [5.844, 3.1, 6.571], [0.024, 8.908, 8.522], [0.727, 7.261, 6.073], [7.322, 1.73, 5.048], [2.41, 3.881, 15.514], [2.283, 10.322, 11.646], [2.02, 5.988, 9.878], [1.306, 0.767, 5.516], [0.179, 10.134, 5.811], [5.247, 8.652, 12.816], [0.671, 2.4, 7.489], [1.089, 4.573, 14.85], [3.73, 6.478, 6.34], [7.495, 7.1, 5.313], [4.703, 0.949, 9.675], [7.357, 3.101, 5.954], [10.242, 7.213, 14.88], [2.26, 11.218, 18.36], [7.19, 8.123, 23.244], [1.092, 4.708, 19.494], [9.911, 4.63, 18.031], [8.338, 2.874, 23.672], [3.419, 5.172, 15.609], [8.664, 4.625, 21.859], [3.011, 7.704, 15.716], [2.074, 6.3, 20.066], [3.088, 6.37, 23.669], [0.691, 4.621, 21.666], [0.652, 9.873, 23.624], [0.688, 1.246, 19.541], [5.827, 9.243, 16.297], [8.34, 9.872, 23.672], [5.464, 4.649, 19.364], [5.939, 4.626, 21.659], [3.424, 6.368, 17.414], [3.254, 2.549, 18.281], [0.974, 7.841, 19.542], [7.191, 4.624, 23.245], [3.094, 9.877, 23.668], [5.898, 9.875, 23.613], [4.53, 9.876, 22.139], [10.0, 2.954, 20.045], [9.782, 9.874, 22.15], [3.093, 2.874, 23.668], [4.986, 1.848, 17.716], [3.41, 4.624, 21.851], [1.954, 2.872, 19.803], [4.869, 6.476, 19.902], [4.736, 9.912, 20.052], [3.414, 8.124, 21.859], [8.236, 6.234, 16.689], [4.53, 2.876, 22.138], [7.194, 1.122, 23.245], [0.649, 2.875, 23.627], [9.781, 2.875, 22.151], [1.943, 4.622, 23.249], [10.295, 5.663, 16.22], [10.065, 7.717, 17.915], [8.663, 8.127, 21.854], [5.893, 6.375, 23.616], [1.943, 8.124, 23.249], [5.94, 8.122, 21.657], [0.692, 8.127, 21.665], [5.587, 5.211, 17.394], [3.413, 1.126, 21.852], [9.925, 1.377, 17.955], [9.345, 1.86, 14.068], [1.948, 1.123, 23.25], [2.523, 8.23, 18.31], [8.517, 6.263, 18.697], [6.405, 9.97, 18.076], [7.463, 3.09, 16.83], [4.753, 2.814, 20.001], [0.646, 6.378, 23.617], [4.285, 10.385, 15.874], [8.336, 6.376, 23.668], [4.527, 6.373, 22.141], [5.679, 8.278, 19.4], [5.897, 2.877, 23.612], [7.551, 7.828, 19.277], [5.883, 3.172, 14.397], [8.68, 2.929, 18.429], [7.492, 4.618, 19.217], [8.666, 1.124, 21.859], [0.692, 1.123, 21.669], [5.941, 1.123, 21.659], [5.803, 1.051, 19.354], [9.777, 6.377, 22.144], [10.074, 3.883, 13.315], [8.585, 5.553, 12.661], [1.315, 7.724, 11.705], [0.004, 9.785, 19.762], [9.351, 9.68, 17.49], [5.055, 7.832, 17.436], [6.004, 8.828, 14.238], [10.041, 6.3, 20.035], [3.027, 2.651, 14.653], [3.868, 1.896, 12.248], [7.974, 9.027, 15.927], [2.636, 6.767, 13.915], [0.384, 9.861, 16.236], [7.584, 1.689, 19.426], [2.445, 9.68, 16.787], [3.467, 4.61, 18.552], [6.216, 4.678, 11.862], [10.292, 0.39, 13.258], [4.678, 1.66, 14.127], [1.46, 5.877, 17.455], [8.397, 7.705, 14.246], [6.92, 4.625, 15.759], [9.05, 4.464, 15.117]]}, "run_times": ["melt and quench of 2 cells with the learned potential PET-MAD, 64 runs (167 atoms): 2,198 to 5,566 s each on 4 vCPUs (AMD EPYC, Intel Xeon).", "r²SCAN relaxation, 126 runs (167 atoms): 464 to 2,508 s each on 16 vCPUs (AMD EPYC, Intel Xeon).", "HSE06 single point, 4 runs (167 atoms): 649 to 1,400 s each on 16 vCPUs (AMD EPYC, Intel Xeon)."]}